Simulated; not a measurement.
{"formula": "YPd2Ag", "space_group": "P4/mmm", "property": "electric field gradients and quadrupole couplings", "method": {"name": "r²SCAN", "program": "our DFT code", "known_error": "In our tests on 74 crystals, 83 quadrupole couplings of various elements lay typically 10% from the measured ones, and within 25% four times in five, though small ones can be far off."}, "notes": ["The gradients are for atoms at rest. Vzz is the tensor's principal value of largest size. A coupling is the size of eQVzz/h, for the isotope's tabulated quadrupole moment Q (Stone, IAEA, INDC(NDS)-0833, 2021).", "The gradient at Pd is what is left of large parts that cancel. In our repeats of gradients over 0.3 × 10²¹ V/m² that passed our other checks, our DFT code's and VASP's sizes differed by over a quarter at 3 of 36 sites of Pd and 12 of 55 of Pt."], "caution": "Some of these results are doubtful; see the notes after them.", "structure": {"cell": {"a": 4.28, "c": 3.911}, "sites": [["Y", "1a", 0, 0, 0], ["Pd", "2e", 0, 0.5, 0.5], ["Ag", "1c", 0.5, 0.5, 0]], "relaxed_in": "r²SCAN", "starting_structure": "a calculated one from the Alexandria database"}, "values": {"sites": {"Y": {"Vzz_1e21_V_per_m2": -0.07, "asymmetry": 0.0}, "Pd": {"Vzz_1e21_V_per_m2": -9.87, "asymmetry": 0.0, "Vzz_axis": "at right angles to c", "isotope": "105Pd", "quadrupole_coupling_size_MHz": 158, "highest_NQR_line_MHz": 47.3}, "Ag": {"Vzz_1e21_V_per_m2": -6.42, "asymmetry": 0.0}}}, "ground_state": {"method": "r²SCAN", "program": "our DFT code", "energy_above_hull_meV_per_atom": 34, "magnetic_order": "none"}, "notes_on_the_results": {"notes": ["Among the atoms of Pd, Vzz lies along 2 different directions.", "By Löwdin's projections, Pd's d orbitals hold 9.38 electrons, and dxy + dx²−y² − (dxz + dyz)/2 − dz² is −0.03, with z along the axis of Vzz. These counts move charge from anions to cations, so they compare only between sites with like neighbours, and to about 0.03 electron. A positive imbalance makes Vzz more positive, but uneven p orbitals, which aren't counted, often outweigh it.", "At Y and Ag, a coarser mesh of k-points may change the gradient by up to a quarter, or by 0.04 × 10²¹ V/m² where it is small."]}, "run_times": {"this_property": ["Our DFT code, r²SCAN single point with electric field gradients (4 atoms, 13,718 k-points): 14 s on 16 vCPUs (AMD EPYC).", "Our DFT code, r²SCAN single point with electric field gradients (4 atoms, 5,488 k-points): 22 s on 4 vCPUs (AMD EPYC).", "Our DFT code, r²SCAN single point (4 atoms, 2,904 k-points): 19 s on 4 vCPUs (AMD EPYC).", "Together these used 6.5 vCPU-minutes."]}}